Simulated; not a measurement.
{"formula": "C8H10I2", "space_group": "C2/c", "property": "Bader charges", "method": {"name": "r²SCAN+rVV10, with Bader's analysis of the density", "program": "our DFT code", "known_error": "In our tests on over 100 crystals, our DFT code's and VASP's mean charges of an element differed by 0.01 e in the median, and by about 0.3 e at most, in perchlorates, where our DFT code's match a calculation with all the electrons."}, "notes": ["Sites are numbered by element in the order of the structure's list, and are given only where an element's atoms differ by 0.05 e or more.", "A Bader charge is not an oxidation state: in a salt it's usually smaller, and in an alloy it also counts how the atoms share the space.", "Our own script averages the atoms' charges, and gives any maximum of the density on a bond between two like atoms of a non-metal or metalloid to those atoms.", "The values leave out spin–orbit coupling.", "The remaining notes are on the crystal's structure and ground state.", "In a crystal of molecules, the gap in r²SCAN+rVV10 was typically 35 to 45% narrower than by G₀W₀ in our tests."], "values": {"mean_charges_e": {"C": -0.06, "H": 0.03, "I": 0.09}, "charges_of_unlike_sites_e": {"C1": 0.02, "C2": 0.02, "C3": 0.02, "C4": -0.3, "H1": 0.02, "H2": 0.01, "H3": 0.1, "H4": 0.0, "H5": 0.02}, "mean_basin_volumes_Å3": {"C": 10.0, "H": 7.1, "I": 45.3}}, "structure": {"cell": {"a": 12.774, "b": 8.838, "c": 10.704, "beta": 126.41}, "sites": [["C", "8f", 0.0168, 0.1605, 0.195], ["C", "8f", 0.0196, 0.4422, 0.1954], ["C", "8f", 0.0299, 0.3, 0.4063], ["C", "8f", 0.0926, 0.0614, 0.1897], ["H", "8f", 0.0024, 0.2965, 0.0196], ["H", "8f", 0.019, 0.4575, 0.8786], ["H", "8f", 0.1169, 0.0721, 0.1088], ["H", "8f", 0.1259, 0.4471, 0.2629], ["H", "8f", 0.1368, 0.3012, 0.4826], ["I", "8f", 0.1835, 0.1262, 0.8352]], "relaxed_in": "r²SCAN+rVV10", "starting_structure": "a measured one from the Crystallography Open Database"}, "ground_state": {"method": "r²SCAN+rVV10", "program": "our DFT code", "energy_above_hull_meV_per_atom": 180, "magnetic_order": "none"}, "notes_on_the_results": {"notes": ["The remaining notes are on the crystal's structure and ground state.", "Its volume ends 8% smaller than in the measured structure from which it began. The calculation leaves out thermal and zero-point expansion."]}, "run_times": {"this_property": ["Our DFT code, r²SCAN+rVV10 single point with Bader charges (40 atoms, 84 k-points): 16 s on 16 vCPUs (AMD EPYC)."]}}